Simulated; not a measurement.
{"formula": "YScS3", "space_group": "Pnma", "property": "relaxed structure and formation energy", "method": {"name": "r²SCAN", "program": "dft", "known_error": "On compounds other than oxides and halides in our tests, it missed measured formation enthalpies by 0.06 eV per atom and volumes by 1.6% on average. Its competing phases and elements may have used any of our builds. Put on one zero, their energies agreed within 0.13 meV per atom in nine of ten, but about one magnetic run in fifty ended in another state."}, "notes": ["A learned potential took the relaxation's first steps, and DFT finished it. No distortion of lower symmetry was looked for, except any that an order of spins or orbitals brings, so the crystal may be unstable against one.", "The hull is built from a list of measured and predicted phases of these elements, in the same method. Most of those were relaxed by a learned potential and then loosely by DFT, which in a few left the potential's cell as it was.", "In our tests the cohesive energies of 22 transition metals missed by 0.4 eV per atom on average, and a compound carries its elements' errors in proportion.", "A label such as S1 counts that element's sites, in the structure's order.", "The formation energy is relative to hcp Y (ferromagnetic in r²SCAN, unlike the real metal; the moments lower that metal by about 40 meV per Y atom), hcp Sc (ferromagnetic in r²SCAN, unlike the real metal; the moments lower that metal by about 40 meV per Sc atom) and orthorhombic S₈."], "caution": "Some of these results are doubtful; see the notes after them.", "structure": {"cell": {"a": 7.918, "b": 3.726, "c": 13.944}, "sites": [["Y", "4c", 0.1337, 0.25, 0.2024], ["Sc", "4c", 0.3067, 0.25, 0.9616], ["S", "4c", 0.0102, 0.25, 0.3909], ["S", "4c", 0.157, 0.25, 0.795], ["S", "4c", 0.3437, 0.25, 0.5552]], "relaxed_in": "r²SCAN", "before_relaxation": {"source": "a calculated one from the Alexandria database", "space_group": "Pnma", "cell": {"a": 7.888, "b": 3.736, "c": 14.011}, "sites": [["Y", "4c", 0.1367, 0.25, 0.2023], ["Sc", "4c", 0.3061, 0.25, 0.9615], ["S", "4c", 0.0094, 0.25, 0.3904], ["S", "4c", 0.1548, 0.25, 0.795], ["S", "4c", 0.3446, 0.25, 0.5551]]}}, "values": {"formation_energy_eV_per_atom": -2.25, "energy_above_hull_meV_per_atom": 59, "cohesive_energy_eV_per_atom": 5.65, "band_gap_eV": 0.62, "gap_is_direct": true, "least_direct_gap_eV": 0.62, "density_g_per_cm3": 3.71, "volume_Å3_per_atom": 20.57, "magnetic_order": "none", "dimensions_of_bonding": 3, "is_polar": false, "nearest_neighbours_Å": {"Sc–S": 2.56, "Y–S": 2.78}, "neighbours": {"Y": "8 S at 2.78 to 3.25 Å", "Sc": "6 S (2 at 2.56, 2 at 2.57 and 2 at 2.61 Å) [ScS₆ octahedron, angles 83 to 104°]", "S1": "3 Sc (2 at 2.56 and 1 at 2.61 Å) and 2 Y at 2.80 and 3.25 Å", "S2": "1 Sc at 2.61 Å and 4 Y (2 at 2.81 and 2 at 2.96 Å)", "S3": "2 Sc at 2.57 Å and 2 Y at 2.78 Å"}, "shortest_distances_of_other_pairs_Å": {"Y–Sc": 3.63, "Y–Y": 3.73, "Sc–Sc": 3.73}, "lowest_mixture_of_other_formulas": [{"formula": "YSc3S6", "space_group": "C2/m", "share_of_atoms": 0.667, "formation_energy_eV_per_atom": -2.26, "structure_is_from": "our own calculations"}, {"formula": "Y2S3", "space_group": "Ia-3", "share_of_atoms": 0.333, "formation_energy_eV_per_atom": -2.408, "structure_is_by_analogy": true}], "energy_above_that_mixture_meV_per_atom": 59}, "measured": ["Measured on YScS3 (orthorhombic, Pna21): density 3.63 g/cm³ (single crystal, X-ray density)."], "notes_on_the_results": {"notes": ["With a gap as narrow as this crystal's, r²SCAN can put the wrong valley lowest, as it does in Ge.", "Through its 8 S, Y shares faces with 4 Y and 1 Sc, edges with 2 Sc, and corners with 4 Y and 7 Sc. Through its 6 S, Sc shares a face with 1 Y, edges with 2 Y and 4 Sc, and corners with 7 Y.", "Another structure of this formula, one from our own calculations in space group Cmcm, lies 50 meV per atom below the crystal. That structure has a formation energy of −2.300 eV per atom and 20.7 Å³ per atom, and is listed with 10 atoms in its primitive cell. On its own mesh of k-points, that structure's gap is 0.9 eV in r²SCAN (a full calculation, which looks between those k-points, may find it up to 1 eV narrower, or closed).", "The Y₂S₃ in the mixture lies 9 meV per atom below a measured form, which is in space group P2_1/m (COD 4030479).", "No moments survive from a start with parallel spins.", "The band gap is direct, at Γ.", "At its size, the gap in r²SCAN is typically 20 to 40% too narrow, by our tests, and can be under half the real one."]}, "run_times": {"relaxation_and_ground_state": ["The learned potential PET-MAD, first guess at the structure, which DFT may not use (20 atoms): 14 s on 4 vCPUs (AMD EPYC).", "r²SCAN single point, 2 runs (20 atoms): 25 s (24 k-points, spin-polarised) and 25 s (96 k-points) on 4 vCPUs (AMD EPYC).", "r²SCAN single point (20 atoms, 128 k-points): 9 s on 16 vCPUs (AMD EPYC).", "r²SCAN relaxation (20 atoms, 40 k-points, 6 steps): 21 s on 16 vCPUs (AMD EPYC).", "r²SCAN single point with band energies (20 atoms, 60 k-points, bands at 84 k-points): 16 s on 16 vCPUs (AMD EPYC).", "r²SCAN single point with band energies (20 atoms, 60 k-points, bands at 4 k-points): 15 s on 4 vCPUs (AMD EPYC).", "Together these used 18 vCPU-minutes."]}}